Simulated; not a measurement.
{"formula": "HgAl2Br8", "space_group": "C2/m", "property": "spin–orbit splittings at the band edges", "method": {"name": "r²SCAN with spin–orbit coupling", "program": "dft", "known_error": "In our tests on 11 semiconductors with no atom heavier than tellurium, r²SCAN's split-off energies were typically 5% under the measured ones (in Carrier and Wei, arXiv:cond-mat/0403409), while its gaps are usually too narrow, and its spin splittings have had only one test against measurement (Sakano et al., arXiv:1205.3005)."}, "notes": ["The bands, and so the gap, were made self-consistent with spin–orbit coupling, with no atom moved.", "The crystal has an inversion, which with time reversal keeps every level twofold, so no band's spins are split.", "The remaining notes are on the crystal's structure and ground state.", "The gap of a halide in r²SCAN+rVV10 is typically 25 to 35% too narrow, by our tests."], "caution": "The crystal's structure or ground state is in some doubt; see the notes after the results.", "structure": {"cell": {"a": 13.644, "b": 7.986, "c": 6.417, "beta": 93.34}, "sites": [["Hg", "2a", 0, 0, 0], ["Al", "4i", 0.1798, 0, 0.6273], ["Br", "4i", 0.1792, 0, 0.266], ["Br", "4i", 0.3385, 0, 0.7516], ["Br", "8j", 0.091, 0.2299, 0.7462]], "relaxed_in": "r²SCAN+rVV10", "starting_structure": "a calculated one from the Open Quantum Materials Database"}, "values": {"r²SCAN_gap_without_the_coupling_eV": 2.45, "r²SCAN_gap_with_the_coupling_eV": 2.42, "valence_top_at": "Γ", "conduction_bottom_at": "Γ", "valence_spin_splitting_meV": 0, "valence_spin_splitting_coefficient_α_eV_Å": 0, "conduction_spin_splitting_meV": 0, "conduction_spin_splitting_coefficient_α_eV_Å": 0}, "ground_state": {"method": "r²SCAN+rVV10", "program": "dft", "energy_above_hull_meV_per_atom": 12, "magnetic_order": "none"}, "notes_on_the_results": {"notes": ["Without the coupling, neither edge is a threefold level that lies clear of the other bands, so no split-off energy is given.", "The remaining notes are on the crystal's structure and ground state.", "The crystal's relaxation moved far from the starting structure.", "Another structure of this formula, one built by analogy with a form of CdAl₂Cl₈, in space group Pc, lies 8 meV per atom below the crystal."]}, "run_times": {"this_property": ["r²SCAN single point, 2 runs (11 atoms): 7 s (30 k-points) and 14 s (120 k-points) on 4 vCPUs (Intel Xeon).", "r²SCAN single point with band energies (11 atoms, 30 k-points, bands at 67 k-points): 7 s on 16 vCPUs (Intel Xeon).", "r²SCAN single point with band energies (11 atoms, 30 k-points, bands at 5 k-points): 8 s on 4 vCPUs (Intel Xeon).", "r²SCAN+SOC single point with band energies (11 atoms, 30 k-points, with a search for the band edges over many further k-points): 13 s on 16 vCPUs (Intel Xeon).", "Together these used 7.3 vCPU-minutes."]}}